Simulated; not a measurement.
{"formula": "RhF4", "space_group": "P2_1/c", "property": "phonon spectrum", "method": {"name": "harmonic phonons by finite displacements in r²SCAN+rVV10", "program": "The DFT code for the forces and phonopy 4.13 for the dynamical matrices, with our own scripts for the force constants, their interpolation and the sums", "known_error": "In our tests of r²SCAN on magnetic insulators, mostly with a U, the highest optical frequency at Γ, without any longitudinal shift, was typically 1% from the measured one and at worst 35% (17 crystals), and the entropy, which lacks the spins' part, up to 22% too low (4). Those tests had phonopy's usual interpolation, and not this one, which hasn't been tested against measurement. It's least sure for the softest sound waves, which it can make too stiff or too soft, and so for the displacements, above all in layers, chains or molecules."}, "notes": ["The force constants are from frozen waves at 8 distinct wavevectors, on a superlattice that is at least 9 Å across. The softest waves were calculated again with more k-points.", "The band gap in r²SCAN+rVV10 is too small for Born charges, so the LO–TO splitting is left out near Γ, and the top of each band of modes may be too low. So may the highest frequency, and any gap between the bands may be too wide or not be real.", "The sums over the modes are given whether or not the crystal survives to each temperature, and leave out anharmonicity, thermal expansion and the spins' part.", "An instability between the calculated wavevectors could be missed, as could a weak one to a uniform strain.", "The Debye temperature is that of a Debye spectrum with the same mean frequency, and can lie far from the usual one, which rests on the sound waves.", "Wavevectors q are in the reciprocal axes of the conventional cell.", "The remaining notes are on the crystal's structure and ground state.", "Without a U, the gap in r²SCAN+rVV10 of a compound with moments on an open d shell can be several times too narrow.", "r²SCAN+rVV10 can choose the wrong magnetic order, or give one to a crystal that really has none."], "caution": "Some of these results are doubtful; see the notes after them.", "values": {"has_imaginary_modes": false, "highest_frequency_cm-1": 716, "optical_frequencies_at_gamma_cm-1": [73, 105, 128, 136, 167, 178, 203, 210, 212, 245, 246, 256, 264, 284, 328, 360, 365, 448, 500, 525, 528, 555, 562, 595, 633, 681, 687], "frequencies_at_zone_boundary_cm-1": {"q = (1/2, 0, 0)": [30, 37, 72, 94, 108, 126, 139, 166, 173, 210, 213, 220, 246, 247, 252, 261, 280, 325, 355, 364, 451, 494, 525, 529, 556, 562, 601, 608, 666, 716], "q = (0, 1/2, 0)": [59, 59, 112, 112, 134, 134, 159, 159, 173, 173, 195, 195, 206, 206, 274, 274, 306, 306, 401, 401, 438, 438, 541, 541, 561, 561, 606, 606, 689, 689], "q = (0, 0, 1/2)": [67, 67, 114, 114, 125, 125, 150, 150, 176, 176, 213, 213, 234, 234, 255, 255, 292, 292, 404, 404, 431, 431, 538, 538, 561, 561, 609, 609, 688, 688], "q = (1/2, 0, 1/2)": [72, 72, 109, 109, 133, 133, 152, 152, 179, 179, 212, 212, 226, 226, 256, 256, 294, 294, 404, 404, 432, 432, 539, 539, 560, 560, 608, 608, 689, 689], "q = (1/2, 1/2, 0)": [85, 85, 120, 120, 144, 144, 160, 160, 171, 171, 197, 197, 208, 208, 270, 270, 302, 302, 400, 400, 437, 437, 540, 540, 561, 561, 602, 602, 687, 687], "q = (0, 1/2, 1/2)": [96, 96, 110, 110, 133, 133, 154, 154, 177, 177, 205, 205, 210, 210, 255, 255, 314, 314, 362, 362, 476, 476, 529, 529, 557, 557, 604, 604, 688, 688], "q = (1/2, 1/2, 1/2)": [98, 98, 110, 110, 136, 136, 159, 159, 181, 181, 200, 200, 207, 207, 253, 253, 315, 315, 361, 361, 478, 478, 529, 529, 559, 559, 603, 603, 688, 688]}, "dispersion_cm-1": {"(ζ, 0, 0)": {"ζ = 0": [0, 0, 0, 73, 105, 128, 136, 167, 178, 203, 210, 212, 245, 246, 256, 264, 284, 328, 360, 365, 448, 500, 525, 528, 555, 563, 595, 633, 681, 686], "ζ = 1/4*": [20, 28, 51, 85, 106, 128, 139, 167, 175, 208, 212, 214, 245, 246, 254, 262, 282, 326, 358, 365, 449, 497, 525, 529, 555, 562, 597, 618, 674, 703], "ζ = 1/2": [30, 37, 72, 94, 108, 126, 139, 166, 173, 210, 213, 220, 246, 247, 252, 261, 280, 325, 355, 364, 451, 494, 525, 529, 556, 562, 601, 608, 666, 716]}, "(0, ζ, 0)": {"ζ = 0": [0, 0, 0, 73, 105, 128, 136, 167, 178, 203, 210, 212, 245, 246, 256, 264, 284, 328, 360, 365, 448, 500, 525, 528, 555, 563, 595, 633, 681, 686], "ζ = 1/4*": [25, 64, 66, 103, 117, 126, 142, 167, 167, 182, 201, 215, 230, 234, 260, 270, 293, 319, 372, 390, 434, 480, 532, 536, 559, 562, 596, 622, 685, 688], "ζ = 1/2": [59, 59, 112, 112, 134, 134, 159, 159, 173, 173, 195, 195, 206, 206, 274, 274, 306, 306, 401, 401, 438, 438, 541, 541, 561, 561, 606, 606, 689, 689]}, "(0, 0, ζ)": {"ζ = 0": [0, 0, 0, 73, 105, 128, 136, 167, 178, 203, 210, 212, 245, 246, 256, 264, 284, 328, 360, 365, 448, 500, 525, 528, 555, 563, 595, 633, 681, 686], "ζ = 1/4*": [36, 57, 79, 101, 107, 122, 137, 161, 186, 194, 198, 220, 238, 249, 251, 257, 283, 314, 376, 383, 435, 478, 530, 535, 557, 563, 597, 624, 683, 688], "ζ = 1/2": [67, 67, 114, 114, 125, 125, 150, 150, 176, 176, 213, 213, 234, 234, 255, 255, 292, 292, 404, 404, 431, 431, 538, 538, 561, 561, 609, 609, 688, 688]}}, "density_of_states": {"bin_width_cm-1": 40, "percent_of_modes": [1, 5, 8, 10, 12, 10, 8, 6, 1, 5, 3, 4, 1, 11, 4, 6, 1, 6]}, "mean_frequency_cm-1": 324, "mean_frequency_by_element_cm-1": {"Rh": 264, "F": 338}, "debye_temperature_of_the_mean_frequency_K": 621, "widest_gap_cm-1": 33, "branch_groups": [{"branches": 18, "range_cm-1": [0, 328], "kinetic_energy_percent": {"F": 76, "Rh": 24}}, {"branches": 4, "range_cm-1": [355, 500], "kinetic_energy_percent": {"F": 85, "Rh": 15}}, {"branches": 2, "range_cm-1": [525, 541], "kinetic_energy_percent": {"F": 85, "Rh": 15}}, {"branches": 2, "range_cm-1": [555, 563], "kinetic_energy_percent": {"F": 94}}, {"branches": 2, "range_cm-1": [595, 633], "kinetic_energy_percent": {"F": 99}}, {"branches": 2, "range_cm-1": [666, 716], "kinetic_energy_percent": {"F": 71, "Rh": 29}}], "zero_point_energy_meV_per_atom": 60.2, "vibrational_free_energy_meV_per_atom": {"50 K": 60, "100 K": 58, "200 K": 47, "298 K": 28, "600 K": -67, "1000 K": -250}, "vibrational_entropy_J_per_K_mol_atoms": {"50 K": 1.7, "100 K": 6.1, "200 K": 14.9, "298 K": 22.1, "600 K": 37.4, "1000 K": 49.6}, "isochoric_heat_capacity_J_per_K_mol_atoms": {"50 K": 3.7, "100 K": 9.3, "200 K": 16.2, "298 K": 19.8, "600 K": 23.4, "1000 K": 24.3}, "isochoric_specific_heat_at_298_K_J_per_g_K": 0.554, "mean_on_site_force_constant_N_per_m": {"Rh": 663, "F": 169}, "rms_displacement_along_one_axis_at_298_K_Å": {"Rh": 0.084, "F": 0.118}, "rms_displacement_along_one_axis_at_0_K_Å": {"Rh": 0.034, "F": 0.063}, "rms_displacement_by_axis_at_298_K_Å": {"Rh": {"a": 0.093, "b": 0.08, "c": 0.071}, "F": {"a": 0.118, "b": 0.121, "c": 0.116}}}, "structure": {"cell": {"a": 5.455, "b": 4.623, "c": 5.436, "beta": 118.87}, "sites": [["Rh", "2a", 0, 0, 0], ["F", "4e", 0.1716, 0.238, 0.3449], ["F", "4e", 0.3153, 0.7332, 0.6435]], "relaxed_in": "r²SCAN+rVV10", "starting_structure": "a calculated one from the Alexandria database"}, "ground_state": {"method": "r²SCAN+rVV10", "program": "dft", "energy_above_hull_meV_per_atom": 40, "magnetic_order": "antiferromagnetic"}, "notes_on_the_results": {"notes": ["For the interpolation, each force constant is shared among its pair's periodic images, with weights that fall as the seventh power of their distance, and the shares are then adjusted to meet Born and Huang's conditions of rotational invariance and zero stress. That leaves the modes at the superlattice's own wavevectors as they were calculated.", "With so small a gap the electrons are smeared by 0.15 eV, as a metal's are, which can put some of them across it.", "The zone's boundary is listed only where a wave doubles the cell. The softest mode there has 59% of its kinetic energy on Rh and 41% on F, and moves the atoms mostly along b.", "The displacements are rough, since they rest on long waves that slide layers, chains or molecules past one another.", "The forces are those of its calculated antiferromagnetic order at 0 K.", "The dispersion's lines are in the reciprocal axes of the conventional cell, and run from Γ up to the wave that doubles the primitive cell. A point with * is interpolated, which is least sure for the lowest branches, and can make a real mode imaginary, or an imaginary one real. On a superlattice under 10 Å across, a low mode with * can be off by half or more, as one was in our test of HfVGe. Without the LO–TO splitting, its longitudinal modes may be too low at ζ = 0, and any interpolated point is less sure.", "The remaining notes are on the crystal's structure and ground state.", "The crystal lies 40 meV per atom above another structure of this formula, one built by analogy with a form of IrF₄, in space group Fdd2.", "The ground state leaves out spin–orbit coupling, which is strong on Rh, and can change or remove the moments, and with them the order and any gap."]}, "run_times": {"this_property": ["r²SCAN+rVV10 single point, 88 runs (spin-polarised): from 24 s (20 atoms, 256 k-points) to 6.2 min (40 atoms, 128 k-points) on 16 vCPUs, summing to 3.4 h.", "phonopy, phonon spectrum and thermal properties from given force constants (10 atoms): 2 s on 4 vCPUs (AMD EPYC).", "phonopy, phonon spectrum and thermal properties from given force constants (10 atoms): 3 s on 1 vCPU (Intel Xeon).", "phonopy, phonon density of states from given force constants (10 atoms): 1 s on 1 vCPU (Intel Xeon).", "phonopy, phonon dispersion from given force constants (10 atoms): 1 s on 1 vCPU (Intel Xeon).", "Together these used 54 vCPU-hours."]}}